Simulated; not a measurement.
{"formula": "Y4CON2", "space_group": "I4/mmm", "property": "orbital make-up of the electronic states", "method": {"name": "r²SCAN, with Löwdin's projections of the states", "program": "our DFT code", "known_error": "In our tests on 61 crystals, our DFT code and VASP agreed within 0.05 eV on a centre and 1 point on a share nine times in ten, but another choice of orbitals often changes a share by 10 to 60% of itself, and typically moves a centre by 0.1 eV, or by 0.3 for an early metal's d and 0.7 for a metal's p."}, "notes": ["Our DFT code projects the states on free atoms' orbitals, made orthogonal by Löwdin's method, and our own script averages over energy, so counts and shares are approximate.", "A shell's centre is the mean energy of the middle 80% of its filled states, over all its element's atoms, and its marks are the means around their 10% and 90% points. Its count includes its share of the bonds, so a formally empty shell has one too.", "What a shell has below the lowest energy that is counted, as in the 2s bands of N, O and F, is left out, so its count can be short.", "Energies are from the Fermi level, and states are counted down to −12 eV. A shell may have gaps between its marks, so its centre is a mean and needn't be a level. Weight in a distant band can pull a mark far out, and the centre too.", "Densities of states are of both spins, and are converged to about 5%, except beside narrow peaks and in dips. Those at the Fermi level are averaged over about 0.1 eV, so beside a steep edge they take in its tail.", "The rest of the states lies in shells that aren't named, such as most elements' outer s, or in no orbital, as between the atoms. Most metals' empty p shells aren't projected on, so their neighbours' counts and shares take in part of that weight.", "The d shell of Y is wide enough to take in part of the neighbours' states, so its weight in the filled states and at the Fermi level can be too high."], "caution": "The crystal's structure or ground state is in some doubt; see the notes after the results.", "structure": {"cell": {"a": 4.918, "c": 9.883}, "sites": [["Y", "4c", 0, 0.5, 0], ["Y", "4e", 0, 0, 0.2465], ["C", "2a", 0, 0, 0], ["O", "2b", 0, 0, 0.5], ["N", "4d", 0, 0.5, 0.25]], "relaxed_in": "r²SCAN", "starting_structure": "a calculated one from the Alexandria database"}, "values": {"filled_shells": {"Y 4d": {"electrons_per_atom": 1.6, "centre_eV": -2.61, "lower_mark_eV": -6.2, "upper_mark_eV": -0.9}, "C 2p": {"electrons_per_atom": 3.4, "centre_eV": -1.26, "lower_mark_eV": -2.4, "upper_mark_eV": -0.6}, "O 2p": {"electrons_per_atom": 4.9, "centre_eV": -4.78, "lower_mark_eV": -5.3, "upper_mark_eV": -3.9}, "N 2p": {"electrons_per_atom": 4.2, "centre_eV": -2.43, "lower_mark_eV": -3.4, "upper_mark_eV": -1.5}}, "states_at_the_fermi_level_per_eV_per_atom": 0.023, "mean_states_per_eV_per_atom_in_ranges_from_the_fermi_level": {"−1.5 to 0 eV": 0.41, "−0.3 to 0 eV": 0.067, "0 to 0.3 eV": 0.026, "0 to 1.5 eV": 0.096}, "shares_at_the_fermi_level_percent": {"Y 4d": 65, "C 2p": 27, "N 2p": 4, "O 2p": 1, "the rest": 3}, "states_at_the_fermi_level_per_eV_per_atom_of_its_element": {"Y 4d": 0.03, "C 2p": 0.051, "O 2p": 0.002, "N 2p": 0.004}}, "ground_state": {"method": "r²SCAN", "program": "our DFT code", "energy_above_hull_meV_per_atom": 0, "magnetic_order": "none"}, "notes_on_the_results": {"notes": ["Within 1.5 eV of the Fermi level the density of states, per eV and atom and averaged over about 0.1 eV, is highest (0.67) at −1.15 eV. Within 1.5 eV of the Fermi level it is lowest (0.015) at +0.05 eV.", "The remaining notes are on the crystal's structure and ground state.", "The ground state's bands, in r²SCAN, touch or overlap only slightly, and that functional can close a real gap."]}, "run_times": {"this_property": ["Our DFT code, r²SCAN single point with density of states (8 atoms, 8×8×8 k-mesh, 15×15×15 k-mesh for the density of states): 11 s on 16 vCPUs (AMD EPYC)."]}}